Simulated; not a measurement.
{"formula": "Au4Sb2Te3", "space_group": "C2/m", "property": "Bader charges", "method": {"name": "r²SCAN+rVV10, with Bader's analysis of the density", "program": "our DFT code", "known_error": "In our tests on over 100 crystals, our DFT code's and VASP's mean charges of an element differed by 0.01 e in the median, and by about 0.3 e at most, in perchlorates, where our DFT code's match a calculation with all the electrons."}, "notes": ["Sites are numbered by element in the order of the structure's list, and are given only where an element's atoms differ by 0.05 e or more.", "A Bader charge is not an oxidation state: in a salt it's usually smaller, and in an alloy it also counts how the atoms share the space.", "Our own script averages the atoms' charges, and gives any maximum of the density on a bond between two like atoms of a non-metal or metalloid to those atoms.", "Electrons between the atoms, as in an electride, count as an atom's unless the density has a maximum there.", "The values leave out spin–orbit coupling."], "values": {"mean_charges_e": {"Au": -0.35, "Sb": 0.59, "Te": 0.08}, "charges_of_unlike_sites_e": {"Au1": -0.45, "Au2": -0.25, "Te1": 0.2, "Te2": 0.02}, "mean_basin_volumes_Å3": {"Au": 22.9, "Sb": 22.8, "Te": 26.5}}, "structure": {"cell": {"a": 12.267, "b": 4.128, "c": 9.556, "beta": 116.52}, "sites": [["Au", "4i", 0.105, 0, 0.3383], ["Au", "4i", 0.3274, 0, 0.9901], ["Sb", "4i", 0.2437, 0, 0.6667], ["Te", "2a", 0, 0, 0], ["Te", "4i", 0.4377, 0, 0.3108]], "relaxed_in": "r²SCAN+rVV10", "starting_structure": "a calculated one from the Alexandria database"}, "ground_state": {"method": "r²SCAN+rVV10", "program": "our DFT code", "energy_above_hull_meV_per_atom": 75, "magnetic_order": "none"}, "run_times": {"this_property": ["Our DFT code, r²SCAN+rVV10 single point with Bader charges (9 atoms, 432 k-points): 20 s on 16 vCPUs (AMD EPYC)."]}}